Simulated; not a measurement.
{"formula": "La3CoTe", "space_group": "P6_3/m", "property": "relaxed structure and formation energy", "method": {"name": "r²SCAN+rVV10", "program": "dft", "known_error": "On compounds with a large volume per atom in our tests, it missed measured formation enthalpies by 0.06 eV per atom and volumes by 1.7% on average. Its competing phases and elements may have used any of our builds. Put on one zero, their energies agreed within 0.13 meV per atom in nine of ten, but about one magnetic run in fifty ended in another state."}, "notes": ["A learned potential took the relaxation's first steps, and DFT finished it. No distortion of lower symmetry was looked for, except any that an order of spins or orbitals brings, so the crystal may be unstable against one.", "The values with spin–orbit coupling rest on a further run, with no atom moved and the spins started along c. All the others leave it out.", "The hull is built from a list of measured and predicted phases of these elements, in the same method. Most of those were relaxed by a learned potential and then loosely by DFT, which in a few left the potential's cell as it was.", "In our tests the cohesive energies of 22 transition metals missed by 0.4 eV per atom on average, and a compound carries its elements' errors in proportion.", "The states at the Fermi level are averaged over about 0.1 eV.", "r²SCAN+rVV10 can give a metal moments that are too large, or that the real one lacks, and can choose the wrong order."], "caution": "Some of these results are doubtful; see the notes after them.", "structure": {"cell": {"a": 8.466, "c": 4.616}, "sites": [["La", "6h", 0.3549, 0.0745, 0.25], ["Co", "2a", 0, 0, 0.25], ["Te", "2c", "1/3", "2/3", 0.25]], "relaxed_in": "r²SCAN+rVV10", "before_relaxation": {"source": "a calculated one from the Alexandria database", "space_group": "P2_1/m", "cell": {"a": 8.202, "b": 4.651, "c": 8.478, "beta": 118.62}, "sites": [["La", "2e", 0.0741, 0.25, 0.3728], ["La", "2e", 0.2561, 0.25, 0.9197], ["La", "2e", 0.6753, 0.25, 0.7285], ["Co", "2e", 0.0209, 0.25, 0.0726], ["Te", "2e", 0.6402, 0.25, 0.316]]}}, "values": {"formation_energy_eV_per_atom": -0.724, "energy_above_hull_meV_per_atom": 50, "cohesive_energy_eV_per_atom": 4.76, "band_gap_eV": 0.0, "states_at_fermi_level_per_eV_per_atom": 0.63, "unenhanced_sommerfeld_coefficient_mJ_per_K2_per_mol_of_atoms": 1.47, "density_g_per_cm3": 6.99, "volume_Å3_per_atom": 28.65, "magnetic_order": "ferromagnetic", "kind_of_order_is_decided_in_this_method": true, "net_moment_μB_per_formula_unit": 2.79, "formation_energy_with_spin_orbit_eV_per_atom": -0.722, "band_gap_with_spin_orbit_eV": 0.0, "states_at_fermi_level_with_spin_orbit_per_eV_per_atom": 0.66, "dimensions_of_bonding": 3, "is_polar": false, "nearest_neighbours_Å": {"Co–Co": 2.31, "La–Co": 2.74, "La–Te": 3.36}, "neighbours": {"La": "1 Co at 2.74 Å, 3 Te (2 at 3.36 and 1 at 3.37 Å) and 6 La (4 at 3.59 and 2 at 4.01 Å) [2 more Co at 3.59 Å]", "Co": "2 Co at 2.31 Å (180° apart) and 3 La at 2.74 Å", "Te": "9 La (6 at 3.36 and 3 at 3.37 Å) [TeLa₉ tricapped trigonal prism]"}, "lowest_mixture_of_other_formulas": [{"formula": "La2Te", "space_group": "I4/mmm", "share_of_atoms": 0.6, "formation_energy_eV_per_atom": -1.236, "structure_is_from": "Alexandria"}, {"formula": "LaCo", "space_group": "P6_3/mmc", "share_of_atoms": 0.4, "formation_energy_eV_per_atom": -0.054, "structure_is_from": "our own calculations"}], "energy_above_that_mixture_meV_per_atom": 40}, "notes_on_the_results": {"notes": ["The crystal's relaxation moved far from the starting structure.", "The crystal's relaxation began in space group P2_1/m with 10 atoms in the primitive cell, and ended within 0.03 Å of the higher symmetry of space group P6_3/m.", "Through its 3 Te, La shares edges with 4 La, and corners with 16 La (La–Te–La 64 to 137°). That count leaves out Co.", "The formation energy is relative to double hcp La, ferromagnetic fcc Co (lower in r²SCAN+rVV10 than its usual form) and trigonal Te.", "The crystal lies 50 meV per atom above another structure of this formula, one built by analogy with a form of La₃CoSb, in space group Pnma. That structure has a formation energy of −0.774 eV per atom and 29.2 Å³ per atom, and is listed with 20 atoms in its primitive cell. On its own mesh of k-points, that structure's gap is zero in r²SCAN+rVV10."]}, "run_times": {"relaxation_and_ground_state": ["The learned potential PET-OMat, first guess at the structure, which DFT may not use (10 atoms): 12 s on 4 vCPUs (AMD EPYC).", "r²SCAN+rVV10 single point (10 atoms, 45 k-points, spin-polarised): 73 s on 4 vCPUs (Intel Xeon).", "r²SCAN+rVV10 single point, 14 runs: from 11 s (10 atoms, 150 k-points, spin-polarised, light settings) to 3.6 min (40 atoms, 84 k-points, spin-polarised) on 16 vCPUs, summing to 17 min.", "r²SCAN+rVV10 relaxation, 6 runs (spin-polarised): from 62 s (10 atoms, 324 k-points, 3 steps) to 4.9 min (40 atoms, 32 k-points, 6 steps) on 16 vCPUs (Intel Xeon), summing to 12 min.", "r²SCAN+rVV10 single point with band energies (10 atoms, 336 k-points, bands at 224 k-points, spin-polarised): 44 s on 16 vCPUs (AMD EPYC).", "r²SCAN+rVV10 single point with density of states (10 atoms, 64 k-points, 512-point k-mesh for the density of states, spin-polarised): 35 s on 16 vCPUs (Intel Xeon).", "r²SCAN+rVV10+SOC single point with density of states (10 atoms, 64 k-points, 512-point k-mesh for the density of states): 2.9 min on 16 vCPUs (Intel Xeon).", "Together these used 9.0 vCPU-hours."]}}